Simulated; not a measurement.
{"title": "Br• breaking the last Si–Si back bond of (*Si)SiF₃, on Si(100)-(2×1), with one F on each dimer atom (after 2 F₂)", "sort": "a radical's attack on the last back bond", "process": "chemical etching, by neutral molecules or atoms in a vacuum, with no ions, light or solvent", "equation": "(*Si)SiF₃ + Br(g) → *Si• + SiBrF₃(g)", "notation": "A star marks an atom that is bound to the rest of the solid, a dot a dangling bond, and (g) one molecule or atom in the gas.", "surface": "Si(100)-(2×1), with one F on each dimer atom. The surface had already been through (*Si)₂(*SiF)SiF + F₂(g) → (*Si)₂SiF₂ + *SiF₂. Then came (*Si)₂SiF₂ + F₂(g) → (*Si)SiF₃ + *SiF. Each earlier step gave the lowest such product that a search found, whatever its barrier.", "molecules": ["Br, bromine atom"], "series": [{"series": "A radical breaks one of a surface atom's bonds (the surface: Si(100)-(2×1), with one F on each dimer atom; the site: 1; the bond: to *Si (a back bond); the atom's end groups: F₃; the atom's bonds to the solid: 1; the atom that the radical attacks: the reacting one; the earlier steps: 2 × F₂)", "what_changes": "the etchant", "here": "Br"}, {"series": "A radical breaks one of a surface atom's bonds (the etchant: Br; the atom's end groups: F₃; the atom's bonds to the solid: 1; the atom that the radical attacks: the reacting one; the earlier steps: 2 × F₂; the kind of bond: one to the solid)", "what_changes": "the surface and its site", "here": "Si(100)-(2×1), with one F on each dimer atom; site 1; (*Si)SiF₃; bond to *Si (a back bond)"}, {"series": "A radical breaks one of a surface atom's bonds (the etchant: Br; the surface: Si(100)-(2×1), with one F on each dimer atom; the site: 1; the atom's end groups at first: F; the atom that the radical attacks: the reacting one; the kind of bond: one to the solid; the earlier steps' gas: F₂)", "what_changes": "the number of earlier steps on that atom", "here": "2, (*Si)SiF₃, bond to *Si (a back bond)"}], "method": {"slab": "The slab was cut from the bulk crystal, with 7 atomic layers and an H-capped back. The lowest 2 layers and their H are held. For this record DFT relaxed all but the 32 held atoms of the slab's 84 (Si₅₆H₁₆F₁₂), in a periodic cell of 10.87 by 10.87 Å at 90° (1.18 nm²) that is 27.5 Å high.", "dft": "Plane-wave PAW DFT, with a cutoff of 570 eV (around which the plane waves fade out), a 2×2 mesh of k-points shifted from Γ by 0.5 and 0.5 of a step, Gaussian smearing of 0.01 eV and a dipole correction. Each gas is one molecule in a box, at the same cutoff. Structures were converged on r²SCAN+rVV10's own forces, to 0.03 eV/Å unless a doubt says otherwise, by our optimiser, in which a learned potential only chooses the next point. Each energy is then a single point with a search for lower electronic states, magnetic ones included. The values in HSE06-D3(BJ), rev-vdW-DF2 and RPBE are such single points on r²SCAN+rVV10's structures, and not those methods' own minima or saddles. RPBE has no dispersion term, so can put a state that dispersion binds, as it does a large adsorbed molecule, far too high.", "search": "Paths were searched with the potential PET-MAD (PET-MAD-S 1.6, learned from r²SCAN without spin), with D3(BJ) added. From 1 choice of reacting atoms it relaxed 96 poses with the bonds half made, tried to climb from 2 of them to saddles, and drove the bonds from 10 other starts, and found 12 paths, repeats included. The lowest paths, if any, were then tried in DFT. Each saddle has a negative curvature in DFT, and was followed down on both sides. A lower path, or another reaction altogether, may exist. Any barrier between the gas and the path's start wasn't searched for in DFT. Beside those counts, a second search from 23 new starts, with another learned potential, offered DFT no further path. Paths that begin after some other reaction were refused. The lowest product was also sought by a second search, from new starts. DFT's best path from those searches strayed from the named mechanism, with its top at -0.09 eV from the reactants apart in r²SCAN+rVV10. In a further try DFT led the etchant to the bond along 5 open lines, which PET-MAD had helped to choose. On a line, one of the etchant's atoms was held near points 0.2 Å apart while the rest relaxed roughly, and was then let go. Saddles were sought freely from the humps of any line that ended as asked. Of 5 starts, 5 gave the step's new bonds with no other change, and none took the etchant to another atom or bond. The path that is given came from that try.", "clusters": "A value “on a cluster” is the slab's in HSE06-D3(BJ), plus the named method's less HSE06-D3(BJ)'s on H9BrF3Si5, which is cut from each structure around the reacting atoms, with H on its 9 cut bonds. A gas is its own cluster. Those runs are the DFT code's, all-electron and scalar-relativistic, with the functionals in x2c-TZVPPall with added diffuse functions, and with no counterpoise correction. CCSD(T) is on restricted Hartree–Fock orbitals, with a frozen core and frozen natural orbitals, in x2c-TZVPPall, and MP2 adds the step to x2c-QZVPPall with diffuse functions, without extrapolating. Whatever the cluster leaves out, such as most of a molecule's binding by dispersion, stays the hybrid's. As a test of the cut, the change from r²SCAN+rVV10 to HSE06-D3(BJ) in the barrier differs by 0.04 eV between cluster and slab, or 14% of that value.", "zero_point_terms": "They are harmonic, from the vibrations of 9 atoms at and around the reacting bonds, with all the others held.", "warnings": "The optimiser's points go through the program's interface for dynamics, which can warn of a trajectory's energy whenever the search jumps to an unrelated structure. A real change of electronic state at a given structure shows against its single point, and is then listed as a doubt."}, "known_errors": ["For five abstractions of H from silanes and germane by H or Br atoms in the gas, whose measured activation energies are 0.03 to 0.22 eV, r²SCAN+rVV10 and HSE06-D3(BJ) gave no barrier, and CCSD(T) on r²SCAN+rVV10's paths was 67% too low, so all missed our mark. The highest step of one atom's removal didn't predict the measured activation energies of eight whole etches of Si and SiO₂, and missed our mark. Three of those, all by halogens or their atoms, had a stage for which no path to a stable product was found, and the other five were off by 0.8 eV on average (about 80%).", "In a random 44 steps with a whole barrier, a harder search from another seed moved that by a mean 0.04 eV (3%), and lowered no highest saddle by over 0.05 eV, but in two it found only a barrier 0.3 or 0.5 eV (5 or 48%) higher. Of eight with a partial or stray path, it lowered one by 1.05 eV (75% of those barriers' mean). Of 11 with no barrier, it gave a saddle in one. ", "Energies are electronic ones, extrapolated to no smearing, with no zero-point, thermal or entropy terms and no spin–orbit coupling. They hold for this slab and coverage, and the slab's size wasn't varied for this case.", "A surface that earlier steps prepared may not be in its lowest form. ", "The earlier steps leave the group in a pit, where its neighbours' new atoms can press on it, and its leaving relieves that strain. ", "A radical's barrier depends on the side from which it comes, and even a harder search can miss the best side. "], "doubts": ["Semilocal DFT spreads an unpaired electron too widely, which usually lowers a radical's barriers, and can remove them.", "Spin–orbit coupling is left out. It lowers a free halogen atom more than a bound one, so energies from the gas are too low, slightly for Cl and most for I.", "Some of these results are doubtful; see the notes after them."], "reacting_bonds": {"mechanism_searched": "The radical binds to the reacting Si atom, and the bond parts. An attack on the bond's other atom is another step.", "site_and_mechanism": "directly", "bonds_to_form": ["Si49–Br85"], "bonds_to_break": ["Si49–Si41"]}, "outcome": "One saddle was found on the path. The step's largest rise is from the path's end to the products apart. A free etchant may well be drawn to another atom first.", "values": [{"quantity": "barrier", "definition": "The energy of the saddle less that of the path's start.", "eV": {"r²SCAN+rVV10": 0.31, "CCSD(T) on a cluster": 0.69, "HSE06-D3(BJ)": 0.57, "rev-vdW-DF2": 0.2, "RPBE": 0.35, "ωB97M-V on a cluster": 0.61}, "agreement": "The slab's 3 methods with dispersion span 0.37 eV, or 119% of r²SCAN+rVV10's value.", "zero_point_term_to_add_eV": {"r²SCAN+rVV10": -0.02}}, {"quantity": "saddle's energy from the gas", "definition": "The energy of the saddle less that of the reactants apart. It's negative where the saddle lies below the gas's level.", "eV": {"r²SCAN+rVV10": 0.13, "CCSD(T) on a cluster": 0.54, "HSE06-D3(BJ)": 0.4, "rev-vdW-DF2": 0.02, "RPBE": 0.41, "ωB97M-V on a cluster": 0.45}, "agreement": "The slab's 3 methods with dispersion agree on the sign, and span 0.38 eV, or 292% of r²SCAN+rVV10's value. RPBE, without dispersion, has the same sign as r²SCAN+rVV10.", "zero_point_term_to_add_eV": {"r²SCAN+rVV10": -0.01}}, {"quantity": "reverse barrier", "definition": "The energy of the saddle less that of the path's end.", "eV": {"r²SCAN+rVV10": 2.32, "CCSD(T) on a cluster": null, "HSE06-D3(BJ)": 2.59, "rev-vdW-DF2": 2.16, "RPBE": 2.57, "ωB97M-V on a cluster": null}, "agreement": "The slab's 3 methods with dispersion span 0.43 eV, or 19% of r²SCAN+rVV10's value.", "zero_point_term_to_add_eV": {"r²SCAN+rVV10": -0.03}}, {"quantity": "largest rise", "definition": "Each method's own largest rise from one state to a later one, between the reactants and the products, among the states that it calculated. In r²SCAN+rVV10 it's from the path's end to the products apart.", "eV": {"r²SCAN+rVV10": 0.5, "CCSD(T) on a cluster": null, "HSE06-D3(BJ)": 0.57, "rev-vdW-DF2": 0.39, "RPBE": 0.41, "ωB97M-V on a cluster": null}, "agreement": "The slab's 3 methods with dispersion span 0.18 eV, or 36% of r²SCAN+rVV10's value.", "zero_point_term_to_add_eV": {"r²SCAN+rVV10": -0.02}}, {"quantity": "adsorption energy", "definition": "The energy of the path's start less that of the reactants apart. It's negative where the gas binds, before it reacts. Only places near the reacting sites were searched.", "eV": {"r²SCAN+rVV10": -0.17, "CCSD(T) on a cluster": -0.16, "HSE06-D3(BJ)": -0.17, "rev-vdW-DF2": -0.18, "RPBE": 0.06, "ωB97M-V on a cluster": -0.16}, "agreement": "The slab's 3 methods with dispersion agree on the sign, and span 0.01 eV, or 6% of r²SCAN+rVV10's value. RPBE, without dispersion, has the opposite sign to r²SCAN+rVV10.", "zero_point_term_to_add_eV": {"r²SCAN+rVV10": 0.0}}, {"quantity": "reaction energy", "definition": "The energy of the products apart less that of the reactants apart. It's negative where the step releases energy. The surface after was relaxed from this path's end, and may not be in its lowest form.", "eV": {"r²SCAN+rVV10": -1.69, "CCSD(T) on a cluster": -1.7, "HSE06-D3(BJ)": -1.69, "rev-vdW-DF2": -1.75, "RPBE": -2.49, "ωB97M-V on a cluster": -1.61}, "agreement": "The slab's 3 methods with dispersion agree on the sign, and span 0.06 eV, or 4% of r²SCAN+rVV10's value. RPBE, without dispersion, has the same sign as r²SCAN+rVV10.", "zero_point_term_to_add_eV": {"r²SCAN+rVV10": 0.0}}, {"quantity": "reaction energy before anything leaves", "definition": "The energy of the path's end less that of the reactants apart.", "eV": {"r²SCAN+rVV10": -2.19, "CCSD(T) on a cluster": null, "HSE06-D3(BJ)": -2.19, "rev-vdW-DF2": -2.14, "RPBE": -2.17, "ωB97M-V on a cluster": null}, "agreement": "The slab's 3 methods with dispersion agree on the sign, and span 0.05 eV, or 2% of r²SCAN+rVV10's value. RPBE, without dispersion, has the same sign as r²SCAN+rVV10.", "zero_point_term_to_add_eV": {"r²SCAN+rVV10": 0.01}}, {"quantity": "desorption energy of what leaves", "definition": "The energy of the products apart less that of the path's end. It includes the surface's relaxation afterwards, and no barrier to it was searched for.", "eV": {"r²SCAN+rVV10": 0.5, "CCSD(T) on a cluster": null, "HSE06-D3(BJ)": 0.5, "rev-vdW-DF2": 0.39, "RPBE": -0.33, "ωB97M-V on a cluster": null}, "agreement": "The slab's 3 methods with dispersion agree on the sign, and span 0.11 eV, or 22% of r²SCAN+rVV10's value. RPBE, without dispersion, has the opposite sign to r²SCAN+rVV10.", "zero_point_term_to_add_eV": {"r²SCAN+rVV10": -0.02}}], "rate_constants": {"about": "log₁₀ of rates in s⁻¹ over one saddle at one site, by harmonic transition-state theory. Each takes its method's energies, and r²SCAN+rVV10's quantum vibrations of the atoms that the zero-point terms cover, with those under 50 cm⁻¹ raised to that. The spread is that of the methods with dispersion. It isn't the whole error, since tunnelling, other paths, anharmonic motion and the other atoms' entropy are left out. None is given where a barrier is too low for the theory, or from a molecule that the method binds by under 3kT. They haven't been checked against measurements, and aren't rates of growth or etching.", "tables": [{"of": "From the gas over the saddle. It's for a free site and an ideal gas at 1 Torr, and holds while adsorbed molecules mostly desorb again. None is given where they would mostly fill the site.", "rates": [{"celsius": 25, "log10_per_second": {"r²SCAN+rVV10": 1.6, "CCSD(T) on a cluster": -5.2, "HSE06-D3(BJ)": -2.9, "rev-vdW-DF2": 3.5, "RPBE": -3.0, "ωB97M-V on a cluster": -3.8}, "spread_in_decades": 8.7}, {"celsius": 250, "log10_per_second": {"r²SCAN+rVV10": 2.6, "CCSD(T) on a cluster": -1.3, "HSE06-D3(BJ)": 0.0, "rev-vdW-DF2": 3.7, "RPBE": 0.0, "ωB97M-V on a cluster": -0.4}, "spread_in_decades": 5.0}, {"celsius": 600, "log10_per_second": {"r²SCAN+rVV10": 3.2, "CCSD(T) on a cluster": 0.9, "HSE06-D3(BJ)": 1.7, "rev-vdW-DF2": 3.8, "RPBE": 1.6, "ωB97M-V on a cluster": 1.4}, "spread_in_decades": 2.9}]}, {"of": "From the path's start over the saddle. The molecule can desorb instead, so this doesn't rank gases by how readily they react. Another stretch of the step rises by more than this barrier, so the whole step can be slower.", "rates": [{"celsius": 25, "log10_per_second": {"r²SCAN+rVV10": 7.2, "CCSD(T) on a cluster": 0.7, "HSE06-D3(BJ)": 2.8, "rev-vdW-DF2": 9.0, "RPBE": null, "ωB97M-V on a cluster": 2.0}, "spread_in_decades": 8.3}, {"celsius": 250, "log10_per_second": {"r²SCAN+rVV10": 9.3, "CCSD(T) on a cluster": 5.6, "HSE06-D3(BJ)": 6.8, "rev-vdW-DF2": 10.4, "RPBE": null, "ωB97M-V on a cluster": 6.4}, "spread_in_decades": 4.8}]}, {"of": "Backwards from the path's end over the saddle. The molecule can desorb instead, so this doesn't rank gases by how readily they react.", "rates": [{"celsius": 25, "log10_per_second": {"r²SCAN+rVV10": -26.9, "HSE06-D3(BJ)": -31.5, "rev-vdW-DF2": -24.4, "RPBE": null}, "spread_in_decades": 7.1}, {"celsius": 250, "log10_per_second": {"r²SCAN+rVV10": -10.2, "HSE06-D3(BJ)": -12.8, "rev-vdW-DF2": -8.8, "RPBE": null}, "spread_in_decades": 4.0}, {"celsius": 600, "log10_per_second": {"r²SCAN+rVV10": -1.3, "HSE06-D3(BJ)": -2.9, "rev-vdW-DF2": -0.4, "RPBE": null}, "spread_in_decades": 2.5}]}]}, "notes": ["A separate search over sites and conformers found no product of this equation alone that lies more than 0.05 eV below this path's.", "CCSD(T) on a cluster gave no energy for the path's end. A closed shell or a doublet on the cluster can't stand for the slab's spin.", "HSE06-D3(BJ)'s values, and those on a cluster that build on them, are less sure, since the program warned of the saddle (gap may close).", "ωB97M-V on a cluster gave no energy for the path's end. A closed shell or a doublet on the cluster can't stand for the slab's spin."], "states": {"about": "All of these are r²SCAN+rVV10's, unless a key names another method. An atom's number is its place in the cell, and a bonded neighbour is any atom within about 1.3 times the sum of the covalent radii, which at a saddle can be a mere contact. Energies count from the surface before the step, with any arriving gas far away. An imaginary wavenumber is from DFT's curvature along a direction that the optimiser's model gave, so its size is a lower limit. Bader's charges are left out where their basins were doubtful, and on a slab with covalent bonds between like atoms, where their signs can mislead. Löwdin's are on another scale, and are too positive by the electrons that their orbitals miss, as their mean shows. Atoms' moments are Hirshfeld's. A slab's gap and edges are those of the whole thin slab at its k-points, surface states and underside included, so they aren't the material's own. Those points omit Γ, so they can overstate even the slab's gap, and serve only to compare states. Where a molecule has no bound empty level, its LUMO is a state of its box. The dipole is the whole cell's, and is positive where its positive end is on top.", "in_order": [{"state": "the surface before the step", "is": "a minimum", "lengths_Å": {"Si49–Si41": 2.33}, "bonded_neighbours_Å": {"Si41": "Si49 2.33, Si50 2.35, Si34 2.36, Si37 2.37", "Si49": "F81 1.57, F73 1.59, F83 1.59, Si41 2.33"}, "loewdin_charges_e": {"Si41": -0.11, "Si49": 1.7, "mean of all atoms": 0.05}, "gap_eV": {"r²SCAN+rVV10": 1.62, "HSE06-D3(BJ)": 2.08}, "band_edges_from_the_vacuum_eV": {"r²SCAN+rVV10": {"highest_filled": -6.85, "lowest_empty": -5.24}, "HSE06-D3(BJ)": {"highest_filled": -7.24, "lowest_empty": -5.17}}, "dipole_e_Å": -1.06}, {"state": "the arriving gas", "is": "an atom of Br", "bonded_neighbours_Å": {"Br85": "none"}, "loewdin_charges_e": {"Br85": 0.01, "mean of all atoms": 0.01}, "moments_muB": {"molecule": 1.0, "Br85": 1.0}}, {"state": "the path's start", "is": "a minimum", "energy_eV": -0.17, "lengths_Å": {"Si49–Br85": 3.94, "Si49–Si41": 2.33}, "bonded_neighbours_Å": {"Si41": "Si49 2.33, Si50 2.35, Si34 2.36, Si37 2.37", "Si49": "F81 1.56, F73 1.59, F83 1.60, Si41 2.33", "Br85": "none"}, "loewdin_charges_e": {"Si41": -0.11, "Si49": 1.69, "Br85": -0.01, "mean of all atoms": 0.04}, "moments_muB": {"cell": 1.0, "Br85": 0.95}, "gap_eV": {"r²SCAN+rVV10": 0.16, "HSE06-D3(BJ)": 1.01}, "dipole_e_Å": -1.1}, {"state": "the saddle", "is": "a saddle", "energy_eV": 0.13, "lengths_Å": {"Si49–Br85": 2.8, "Si49–Si41": 2.38}, "angles_deg": {"Si41–Si49–Br85": 176}, "imaginary_wavenumber_per_cm": 178, "bonded_neighbours_Å": {"Si41": "Si34 2.35, Si50 2.35, Si37 2.38, Si49 2.38", "Si49": "F81 1.58, F73 1.59, F83 1.61, Si41 2.38, Br85 2.80", "Br85": "Si49 2.80"}, "loewdin_charges_e": {"Si41": -0.12, "Si49": 1.67, "Br85": -0.13, "mean of all atoms": 0.05}, "moments_muB": {"cell": 1.0, "Br85": 0.61}, "gap_eV": {"r²SCAN+rVV10": 0.0, "HSE06-D3(BJ)": 0.02}, "dipole_e_Å": -1.31}, {"state": "the path's end", "is": "a minimum", "energy_eV": -2.19, "lengths_Å": {"Si49–Br85": 2.16, "Si49–Si41": 4.16}, "bonded_neighbours_Å": {"Si41": "Si37 2.32, Si50 2.32, Si34 2.34", "Si49": "F73 1.56, F81 1.56, F83 1.58, Br85 2.16", "Br85": "Si49 2.16"}, "loewdin_charges_e": {"Si41": 0.04, "Si49": 1.85, "Br85": -0.12, "mean of all atoms": 0.05}, "moments_muB": {"cell": 1.0, "Si41": 0.51}, "gap_eV": {"r²SCAN+rVV10": 0.88, "HSE06-D3(BJ)": 1.23}, "dipole_e_Å": -0.86}, {"state": "the surface after the step", "is": "a minimum", "bonded_neighbours_Å": {"Si41": "Si37 2.32, Si50 2.33, Si34 2.34"}, "loewdin_charges_e": {"Si41": 0.04, "mean of all atoms": 0.05}, "moments_muB": {"cell": 1.0, "Si41": 0.53}, "gap_eV": {"r²SCAN+rVV10": 0.92, "HSE06-D3(BJ)": 1.27}, "band_edges_from_the_vacuum_eV": {"r²SCAN+rVV10": {"highest_filled": -6.41, "lowest_empty": -5.49}, "HSE06-D3(BJ)": {"highest_filled": -6.68, "lowest_empty": -5.41}}, "dipole_e_Å": -0.96}, {"state": "the leaving gas", "is": "a molecule of SiBrF₃", "lengths_Å": {"Si49–Br85": 2.16}, "bonded_neighbours_Å": {"Si49": "F83 1.56, F81 1.56, F73 1.56, Br85 2.16", "Br85": "Si49 2.16"}, "loewdin_charges_e": {"Si49": 1.88, "Br85": -0.15, "mean of all atoms": 0.07}, "homo_lumo_gap_eV": {"r²SCAN+rVV10": 7.65, "HSE06-D3(BJ)": 8.14}}]}, "structures": {"about": "Positions in Å of the reacting groups and the atoms that hold them, with the vacuum along +z. The minima and saddles are r²SCAN+rVV10's. The slab is periodic in its plane, so two bonded atoms may be printed a cell apart.", "the path's start": "Si34 2.75 8.23 12.44; Si37 5.33 5.40 12.38; Si41 4.17 6.92 13.78; Si49 2.85 6.69 15.69; Si50 6.05 7.75 14.93; F73 2.81 8.18 16.22; F81 3.36 5.78 16.85; F83 1.31 6.40 15.40; Br85 0.08 6.30 18.47", "the saddle": "Si34 2.76 8.22 12.45; Si37 5.32 5.43 12.41; Si41 4.14 6.91 13.83; Si49 2.85 6.67 15.82; Si50 6.04 7.75 14.93; F73 2.88 8.19 16.27; F81 3.80 5.74 16.67; F83 1.37 6.43 15.23; Br85 1.36 6.20 18.15", "the path's end": "Si34 2.71 8.17 12.45; Si37 5.42 5.41 12.28; Si41 4.23 6.85 13.65; Si49 2.43 6.78 17.40; Si50 5.95 7.68 14.97; F73 2.45 7.83 18.55; F81 3.76 5.96 17.43; F83 2.40 7.56 16.03; Br85 0.73 5.45 17.59"}, "notes_on_the_results": {"doubts": ["One of the potential's lowest adsorbed complexes reacted as DFT relaxed it, by this step or another, so there may be a way with no barrier.", "The program warned of the electronic state or energy of the path's end (changed spin)."]}, "run_times": ["search for the lowest product with the learned potential PET-MAD and D3(BJ), 3 runs (82 to 85 atoms): 135 to 282 s each on 16 vCPUs (AMD EPYC, Intel Xeon).", "r²SCAN+rVV10 relaxation, with the learned potential PET-MAD choosing the steps, 20 runs (80 to 85 atoms): 30 to 3,241 s each on 16 vCPUs (AMD EPYC, Intel Xeon).", "r²SCAN+rVV10 single point, with a search for lower electronic states, 26 runs (80 to 85 atoms): 46 to 920 s each on 16 vCPUs (AMD EPYC, Intel Xeon, Intel Xeon 6975P-C).", "r²SCAN+rVV10 relaxation of a molecule in the DFT code, with the learned potential PET-MAD choosing the steps, 5 runs (1 to 5 atoms): 16 to 313 s each on 8 vCPUs (AMD EPYC, AMD EPYC 9755, Intel Xeon).", "r²SCAN+rVV10 single point of a molecule in the DFT code, with a search for lower electronic states, 5 runs (1 to 5 atoms): 18 to 397 s each on 8 vCPUs (AMD EPYC, AMD EPYC 9755, Intel Xeon).", "relaxations with the learned potential PET-MAD and D3(BJ) (84 atoms): 162 s on 8 vCPUs (AMD EPYC).", "search for the step's paths with the learned potential PET-MAD and D3(BJ) (85 atoms): 1,115 s on 16 vCPUs (AMD EPYC).", "starts for a second search with the learned potential PET-MAD and D3(BJ) (85 atoms): 144 s on 8 vCPUs (Intel Xeon).", "searches for saddles and their ends with a learned potential, and not DFT (85 atoms): 32 s on one shared H100.", "r²SCAN+rVV10 search for saddles and their ends in the DFT code, with the learned potential PET-MAD choosing the steps (85 atoms): 2,517 s on 16 vCPUs (Intel Xeon).", "first guesses at the step's saddles with the learned potential PET-MAD and D3(BJ) (85 atoms): 243 s on 16 vCPUs (AMD EPYC).", "relaxations with a learned potential, and not DFT (80 atoms): 6 s on one shared H100.", "checks of the proposed structures with the learned potential PET-MAD and D3(BJ) (85 atoms): 50 s on 8 vCPUs (AMD EPYC).", "rev-vdW-DF2 single point of a molecule in the DFT code, with a search for lower electronic states, 3 runs (1 to 5 atoms): 24 to 193 s each on 8 vCPUs (AMD EPYC, AMD EPYC 9755, Intel Xeon).", "RPBE single point of a molecule in the DFT code, with a search for lower electronic states, 3 runs (1 to 5 atoms): 10 to 119 s each on 8 vCPUs (AMD EPYC 9755, Intel Xeon).", "HSE06-D3(BJ) single point of a molecule in the DFT code, with a search for lower electronic states, 3 runs (1 to 5 atoms): 24 to 175 s each on 8 vCPUs (AMD EPYC, AMD EPYC 9755, Intel Xeon).", "rev-vdW-DF2 single point, with a search for lower electronic states, 2 runs (84 atoms): 48 to 87 s each on 16 vCPUs (AMD EPYC, Intel Xeon).", "RPBE single point, with a search for lower electronic states, 2 runs (84 atoms): 48 to 130 s each on 16 vCPUs (AMD EPYC, Intel Xeon).", "HSE06-D3(BJ) single point, with a search for lower electronic states (84 atoms): 18 s on one H100.", "rev-vdW-DF2 single points on 4 structures in the DFT code, with a search for lower electronic states, 2 runs (85 atoms): 322 to 586 s each on 16 vCPUs (AMD EPYC, Intel Xeon).", "RPBE single points on 4 structures in the DFT code, with a search for lower electronic states, 2 runs (85 atoms): 281 to 393 s each on 16 vCPUs (AMD EPYC).", "HSE06-D3(BJ) single points on 4 structures in the DFT code, with a search for lower electronic states, 2 runs (85 atoms): 93 to 103 s each on one H100.", "r²SCAN+rVV10 force constants by finite differences in the DFT code, 10 runs (80 to 85 atoms): 496 to 3,693 s each on 16 vCPUs (AMD EPYC, AMD EPYC 9755, Intel Xeon).", "r²SCAN+rVV10 force constants by finite differences in the DFT code, 3 runs (1 to 5 atoms): 131 to 215 s each on 8 vCPUs (AMD EPYC 9755, Intel Xeon).", "search for open lines to the bond with the learned potential PET-MAD and D3(BJ) (85 atoms): 990 s on 16 vCPUs (AMD EPYC).", "r²SCAN+rVV10 search for a direct attack in the DFT code, with the learned potential PET-MAD choosing the steps, 5 runs (85 atoms): 2,737 to 5,417 s each on 16 vCPUs (AMD EPYC, Intel Xeon).", "HSE06-D3(BJ) single point, with a search for lower electronic states (84 atoms): 27 s on one H200.", "single points of a molecule or a capped cluster in HSE06-D3(BJ), ωB97M-V, r²SCAN+rVV10, in a triple-zeta basis, in the DFT code, 6 runs (1 to 18 atoms): 3 to 310 s each on 8 vCPUs (AMD EPYC, AMD EPYC 9755, Intel Xeon).", "CCSD(T) of a molecule or a capped cluster in a triple-zeta basis, with MP2 in a quadruple-zeta one, in the DFT code, 2 runs (5 to 17 atoms): 29 to 49 s each on 16 vCPUs (AMD EPYC, Intel Xeon).", "CCSD(T) of a molecule or a capped cluster in a triple-zeta basis, with MP2 in a quadruple-zeta one, in the DFT code, 2 runs (1 to 13 atoms): 4 to 273 s each on 8 vCPUs (AMD EPYC, Intel Xeon).", "CCSD(T) of a molecule or a capped cluster in a triple-zeta basis, with MP2 in a quadruple-zeta one, in the DFT code, 2 runs (18 atoms): 1,164 to 2,537 s each on 32 vCPUs (AMD EPYC)."]}